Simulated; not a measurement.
{"formula": "C23H14O", "space_group": "P-1", "property": "refractive index and optical absorption", "method": {"name": "r²SCAN+rVV10 by independent particles, moved to HSE06's gap, without excitons, local fields, phonons or spin–orbit coupling", "program": "dft", "known_error": "In our tests on three crystals of molecules or rare-gas atoms the refractive index was 6 to 9% too high, partly because their relaxed cells are denser than the measured ones."}, "notes": ["Local fields, which are strong in a molecule or a molecular ion, would lower the index most along its bonds, and can halve the birefringence, though they hardly changed a carbonate's.", "The onsets rest on HSE06's gap, which is too narrow in such crystals, and leave out excitons, which lower a real edge and so take back much of that error, or reverse it. In our two tests, that gap lay 0.3 and 0.4 eV above the measured edge of absorption.", "Coordinates of k are in the reciprocal axes of the conventional cell."], "caution": "The crystal's structure or ground state is in some doubt; see the notes after the results.", "values": {"refractive_index_at_long_wavelengths": 2.07, "electronic_permittivity": 4.27, "refractive_index_at_589_nm": 2.34, "refractive_index_at_589_nm_by_polarisation": {"at 43° from a": 1.73, "at 43° from c": 2.19, "at 23° from b": 2.95}, "birefringence_at_long_wavelengths": 0.74, "birefringence_at_589_nm": 1.221, "abbe_number": null, "onset_of_direct_absorption_at_1_per_μm_eV": 2.52, "onset_above_band_gap_eV": 0.03, "onset_of_direct_absorption_at_10_per_μm_eV": 2.52, "direct_absorption_at_589_nm_per_μm": 0, "efficiency_of_an_ideal_solar_cell_0.5_μm_thick_by_direct_absorption_percent": 12.0}, "structure": {"cell": {"a": 7.897, "b": 9.438, "c": 9.7, "alpha": 101.34, "beta": 95.61, "gamma": 92.74}, "sites": [["C", "2i", 0.0142, 0.4676, 0.1679], ["C", "2i", 0.0814, 0.8153, 0.9712], ["C", "2i", 0.0889, 0.2371, 0.0431], ["C", "2i", 0.1013, 0.2607, 0.4532], ["C", "2i", 0.1206, 0.0053, 0.3396], ["C", "2i", 0.137, 0.3789, 0.1126], ["C", "2i", 0.1428, 0.3737, 0.5676], ["C", "2i", 0.1571, 0.5833, 0.8474], ["C", "2i", 0.1613, 0.1241, 0.4559], ["C", "2i", 0.1824, 0.8737, 0.3417], ["C", "2i", 0.2036, 0.7256, 0.918], ["C", "2i", 0.2474, 0.357, 0.6874], ["C", "2i", 0.2669, 0.1036, 0.577], ["C", "2i", 0.2863, 0.8484, 0.4619], ["C", "2i", 0.2946, 0.4879, 0.8002], ["C", "2i", 0.3125, 0.2213, 0.6938], ["C", "2i", 0.3275, 0.965, 0.58], ["C", "2i", 0.3492, 0.7131, 0.4674], ["C", "2i", 0.4183, 0.1956, 0.8136], ["C", "2i", 0.4324, 0.9426, 0.7004], ["C", "2i", 0.4499, 0.6921, 0.5863], ["C", "2i", 0.4746, 0.062, 0.816], ["C", "2i", 0.4922, 0.8057, 0.7011], ["H", "2i", 0.0501, 0.5786, 0.2204], ["H", "2i", 0.0215, 0.2764, 0.3606], ["H", "2i", 0.0389, 0.0233, 0.2489], ["H", "2i", 0.119, 0.9256, 0.0258], ["H", "2i", 0.0983, 0.4799, 0.5647], ["H", "2i", 0.1538, 0.7859, 0.2505], ["H", "2i", 0.1839, 0.1679, -0.0019], ["H", "2i", 0.2689, 0.4208, 0.1222], ["H", "2i", 0.3366, 0.7635, 0.9294], ["H", "2i", 0.3199, 0.6247, 0.3764], ["H", "2i", 0.4554, 0.2853, 0.9017], ["H", "2i", 0.4266, 0.2115, 0.2075], ["H", "2i", 0.4432, 0.9561, 0.0936], ["H", "2i", 0.4977, 0.5872, 0.5901], ["O", "2i", 0.4425, 0.5194, 0.8528]], "relaxed_in": "r²SCAN+rVV10", "starting_structure": "a measured one from the Crystallography Open Database"}, "ground_state": {"method": "r²SCAN+rVV10", "program": "dft", "energy_above_hull_meV_per_atom": 164, "magnetic_order": "none"}, "notes_on_the_results": {"notes": ["Every transition is moved up by 0.54 eV, which makes the least direct gap 2.52 eV, as in HSE06. The band gap in HSE06 is 2.49 eV, and without phonons nothing is absorbed between the two.", "The transition across r²SCAN+rVV10's least direct gap, at a point near k = (−0.42, 0.25, 0.25), is allowed: its Kane energy 2|p|²/m is 1.01 eV, as a mean over polarisations.", "Some polarisation reaches 1 per μm at 2.52 eV, and at 3.50 eV all of them do, a spread of 0.98 eV. The first polarisation lies at 27° from b and the last at 36° from a, 82° apart. In between, the strongest absorption falls back to 1.6 per μm, at 3.26 eV.", "Up to 10 eV, the mean ε₂, smoothed by 0.1 eV, has 5 peaks, of which the lowest in energy and the most prominent are 4.7 at 2.6 eV, 4.1 at 3.7 eV, 4.7 at 5.0 eV and 3.4 at 6.2 eV.", "The mean index rises by 1.0038 from 656 to 486 nm, for an Abbe number of 1.3, which doesn't count, since the crystal absorbs at or near those wavelengths.", "Sunlight (AM1.5G) offers 6.4 mA/cm² above the band gap of 2.49 eV, of which a film 500 nm thick on a mirror, with no reflection at its front, absorbs 6.0. With only the radiative loss of a perfect absorber with that gap, a film's efficiency would be 12.0%.", "The remaining notes are on the crystal's structure and ground state.", "Its volume ends 7% smaller than in the measured structure from which it began. The calculation leaves out thermal and zero-point expansion.", "In our tests on crystals of molecules, so narrow a gap in r²SCAN+rVV10 was typically 25 to 40% narrower than HSE06's, which may itself be too narrow."]}, "run_times": {"this_property": ["HSE06 single point with band energies (76 atoms, 18 k-points, bands at 8 k-points): 58 s on 32 vCPUs (Intel Xeon).", "r²SCAN+rVV10 single point with independent-particle optics (76 atoms, 24 k-points, 12-point k-mesh for the optics, 288 bands, k·p interpolation between the k-points): 29 s on 16 vCPUs (AMD EPYC).", "r²SCAN+rVV10 single point with independent-particle optics (76 atoms, 24 k-points, 1 k-point for the optics, 97 empty bands): 25 s on 16 vCPUs (AMD EPYC).", "Together these used 45 vCPU-minutes."]}}